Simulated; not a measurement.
{"formula": "AgIn3Se5", "space_group": "P1", "property": "second-order optical susceptibility", "method": {"name": "r²SCAN perturbation theory to third order, for the electrons at low frequency with the ions held, on the structure from r²SCAN+rVV10", "program": "The DFT code, with our own scripts for the figures over directions", "known_error": "In our tests on CdTe, ZnGeP₂, GaAs and ZnO, whose gaps in r²SCAN are under 1.5 eV, the largest entries were 1.2, 1.2, 1.35 and 3.2 times those measured with infrared light (ZnO's by Zu et al., arXiv:2304.14532), and a smaller entry was far rougher."}, "notes": ["The response has local fields but no excitons, and keeps r²SCAN's own gap, which is about 0.9 eV on its k-mesh, though a mesh can miss the band edges.", "d is half of χ⁽²⁾, in Voigt's notation with x along a and y in the plane of a and b. Symmetry, and Kleinman's at low frequency, gives the entries that aren't listed, and all change sign in the inverted crystal.", "A powder's d is Kurtz and Perry's root mean square over orientations, which ignores phase matching. The largest d is a size, without its sign.", "The remaining notes are on the crystal's structure and ground state.", "r²SCAN+rVV10 puts Cu's and Ag's filled d levels too high, so such a compound's gap is typically 0.6 to 1.1 eV too narrow, and can close."], "values": {"powder_d_pm_per_V": 50.0, "largest_d_with_pump_and_harmonic_polarised_alike_pm_per_V": 82.9, "light_polarised_for_that_d": "at θ = 68° from z and φ = −126° from x", "d_pm_per_V": {"d12": 47.3, "d14": -40.4, "d13": -32.5, "d32": -10.2, "d31": -9.85, "d33": 9.17, "d11": 7.41, "d16": -7.16, "d22": 5.5, "d23": 5.42}, "refractive_indices_for_light_polarised": {"at θ = 13° from z and φ = 134° from x": 2.706, "at θ = 82° from z and φ = 5° from x": 2.748, "at θ = 80° from z and φ = −87° from x": 2.776}, "miller_ratio_pm_per_V": 0.18}, "structure": {"cell": {"a": 5.833, "b": 7.163, "c": 7.208, "alpha": 80.8, "beta": 66.04, "gamma": 66.03}, "sites": [["Ag", "1a", 0, 0, 0], ["In", "1a", 0.3984, 0.7922, 0.3633], ["In", "1a", 0.5587, 0.1981, 0.5701], ["In", "1a", 0.7773, 0.5779, 0.789], ["Se", "1a", 0.1489, 0.3124, 0.9047], ["Se", "1a", 0.324, 0.6545, 0.0926], ["Se", "1a", 0.4916, 0.1216, 0.2652], ["Se", "1a", 0.7741, 0.4806, 0.4541], ["Se", "1a", 0.9285, 0.8963, 0.6819]], "relaxed_in": "r²SCAN+rVV10", "starting_structure": "a guess, made by putting other elements into another crystal's structure, and relaxing or resizing it with learned potentials"}, "ground_state": {"method": "r²SCAN+rVV10", "program": "dft", "energy_above_hull_meV_per_atom": 1, "magnetic_order": "none"}, "notes_on_the_results": {"notes": ["Miller's ratio is the powder's d over the cube of the mean linear susceptibility. The run bounds its own numerical error at 0.05 pm/V in an entry of d."]}, "run_times": {"this_property": ["r²SCAN DFPT Raman tensors and χ⁽²⁾ with their ground state (9 atoms, 4×4×4 k-mesh, 252-point k-mesh for the density and further k-points of its own for the field's response): 36 min on 16 vCPUs (Intel Xeon)."]}}